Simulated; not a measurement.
{"formula": "K2NaTlBr4", "space_group": "P2/m", "property": "band gap", "method": {"name": "HSE06, without phonons or spin–orbit coupling, but for the values that name the coupling", "program": "dft", "known_error": "In our tests on ten halides of Tl or Pb, HSE06 without spin–orbit coupling missed the measured gap by 0.3 eV on average, either way."}, "notes": ["The change that spin–orbit coupling makes to the gap is from HSE06 made self-consistent with it.", "In our tests on five halides of Tl or Pb, HSE06's gap with the coupling was 0.4 to 1.0 eV narrower than the measured one.", "Coordinates of k are in the reciprocal axes of the conventional cell."], "values": {"band_gap_eV": 4.4, "gap_type": "indirect", "valence_top_at": "zone-boundary point k = (0, 0, 0.5)", "conduction_bottom_at": "zone-boundary point k = (0.5, 0, 0)", "least_direct_gap_eV": 4.53, "least_direct_gap_at": "zone-boundary point k = (0.5, 0, 0)", "band_gap_with_spin_orbit_eV": 4.19, "least_direct_gap_with_spin_orbit_eV": 4.31}, "structure": {"cell": {"a": 7.811, "b": 4.525, "c": 7.954, "beta": 109.21}, "sites": [["K", "1a", 0, 0, 0], ["K", "1f", 0, 0.5, 0.5], ["Na", "1e", 0.5, 0.5, 0], ["Tl", "1g", 0.5, 0, 0.5], ["Br", "2m", 0.2652, 0, 0.7697], ["Br", "2n", 0.2556, 0.5, 0.2341]], "relaxed_in": "r²SCAN+rVV10", "starting_structure": "a calculated one from the Alexandria database"}, "ground_state": {"method": "r²SCAN+rVV10", "program": "dft", "energy_above_hull_meV_per_atom": 31, "band_gap_eV": 3.9, "band_gap_with_spin_orbit_eV": 3.68, "magnetic_order": "none"}, "run_times": {"this_property": ["HSE06 single point with band energies, 2 runs (8 atoms): 10 s (16 k-points, bands at 3 k-points) and 10 s (18 k-points, bands at 2 k-points) on 16 vCPUs (Intel Xeon).", "HSE06+SOC single point with band energies (8 atoms, 18 k-points, bands at 2 k-points): 41 s on 16 vCPUs (Intel Xeon).", "Together these used 16 vCPU-minutes."]}}